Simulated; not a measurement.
{"fragment": "cyclo[CH(SiCl3)CHCHCHCH]", "formula": "SiC5H5Cl3", "face": "PtSi(011)", "about": "Part of a network of reactions for the thermal atomic layer deposition of PtSi on itself. The slab was cut from the crystal at rev-vdW-DF2's lattice (a = 5.657, b = 3.626, c = 5.967 Å), and is 8.2 Å thick, with its lowest 50% of atoms held and Si outermost. In rev-vdW-DF2 it had the lowest surface energy of 37 endings of 9 low-index faces that aren't polar, each in its smallest cell, at chemical potentials midway between those of the film's equilibria with its two neighbouring solids. In rev-vdW-DF2's tests of this slab with Cl, CO and an adatom, a finer k-mesh than the energies' moved an energy of adsorption by up to 0.02 eV (1.4%), and more held layers by 0.11 eV (9.7%), where the percentages are of those energies' mean size.", "method": "Plane-wave PAW DFT. rev-vdW-DF2 made the structures and vibrations, from starts that learned potentials proposed, and r²SCAN+rVV10, optB88-vdW and RPBE are single points on those structures. optB88-vdW is close kin to rev-vdW-DF2, so their agreement shows little, and RPBE has no dispersion, so it binds large fragments too weakly. A star marks what is adsorbed. Each fragment is alone in its cell on a clean face, where a film that grows is crowded and rough. Energies are electronic, with no zero-point energy unless they say so. The slab is Pt48Si48, with its lowest 48 atoms held, in a cell of 1.58 nm² by 27.5 Å, with a dipole correction. Its k-mesh is 2×2 shifted for structures and 2×2 shifted for energies, which are extrapolated from a Gaussian smearing of 0.2 eV. Each energy had a search for lower electronic states. rev-vdW-DF2's also tested for a magnet, and the other methods have spin only where it found one. Free molecules and solids were relaxed in rev-vdW-DF2 too, in cells and meshes of their own, and each method has one cutoff for them and the slab. Atoms count as bonded within 1.22 times the sum of their covalent radii plus 0.1 Å, and hollows of different stacking aren't told apart. Wavenumbers are with the slab held still, so by the reduced mass the stretch of a bond to one of its atoms is too low, by up to about half where that atom is much the lighter.", "search": "The learned potential PET-MAD relaxed 112 starts, which were made by bringing the free molecule down onto the face, so a form that lies behind a barrier isn't among them. It then tried 96 changes to the lowest. Another learned potential relaxed 144 more starts. DFT relaxed 4 of the proposed structures.", "known_errors": ["Against 9 binding energies of H, O and small molecules on Ru, Rh and Ir, derived from measurements, the mean absolute error was 0.33 eV (29% of the mean size) in rev-vdW-DF2, 0.49 (43%) in r²SCAN+rVV10, 0.33 (29%) in optB88-vdW and 0.29 (25%) in RPBE. In rev-vdW-DF2, all of them were too strong. RPBE's error is mostly that of NH₃ and two alkanes, which it binds too weakly or not at all. In rev-vdW-DF2, 7 differences between them of over 0.2 eV (0.61 on average) were 25% off, and 100% had the right sign. So rev-vdW-DF2 missed our pass mark (0.2 eV and 25%, with differences under 50% off and 85% right in sign). Trends between faces are barely tested. No measured case had a halogen, a precursor or a large ligand, or was on Mo or a compound.", "A random 75 early fragments were searched again, about three times as hard and from another seed. In rev-vdW-DF2 that found a state over 0.1 eV lower (3% of a mean formation energy) in 6 of them, by at most 0.8 eV. The larger ones among them had had about 50 to 65 starts on PET-MAD, where later ones have 112."], "adsorption_energy_eV": {"reaction": "cyclo[CH(SiCl3)CHCHCHCH](g) → cyclo[CH(SiCl3)CHCHCHCH]*", "rev-vdW-DF2": -2.15, "r²SCAN+rVV10": -2.52, "optB88-vdW": -2.2, "RPBE": -0.94, "range": "1.58 eV, 81% of their mean size (0.37 eV without RPBE)", "signs": "agree"}, "formation_energy_eV": {"reaction": "3 HCl(g) + SiH4(g) + 5 CH4(g) → cyclo[CH(SiCl3)CHCHCHCH]* + 11 H2(g)", "rev-vdW-DF2": 1.29, "r²SCAN+rVV10": 1.56, "optB88-vdW": 1.12, "RPBE": 3.58, "range": "2.46 eV, 130% of their mean size (0.44 eV without RPBE)", "signs": "agree"}, "desorption": {"about": "Whole, by detailed balance with an ideal gas, assuming that every collision sticks with no barrier, on 15 sites a nm². It may react sooner. The adsorbate's atoms vibrate harmonically on a rigid slab, with imaginary modes and those under 50 cm⁻¹ raised to that, which understates the entropy of what is loosely bound.", "°C": [200, 300, 400], "rev-vdW-DF2_zero_point_change_on_adsorbing_eV": 0.04, "free_energy_of_adsorption_at_10_Pa_eV": {"rev-vdW-DF2": [-0.63, -0.32, -0.01], "r²SCAN+rVV10": [-1.0, -0.69, -0.38], "optB88-vdW": [-0.68, -0.37, -0.06], "RPBE": [0.58, 0.89, 1.2]}, "log10_rate_constant_per_s": {"rev-vdW-DF2": [-2.9, 0.9, 3.6], "r²SCAN+rVV10": [-6.9, -2.3, 0.8], "optB88-vdW": [-3.4, 0.5, 3.2], "RPBE": [10.0, 11.6, 12.6], "range": [16.9, 13.9, 11.8], "range_without_RPBE": [4.0, 3.2, 2.8]}}, "in_rev-vdW-DF2": {"bonded": "C to 1 Si (×2)", "bonds_to_the_slab_Å": {"C7–Si(s)": [1.95], "C13–Si(s)": [1.96]}, "own_bonds_Å": {"Cl1–Si2": 2.05, "Si2–Cl3": 2.05, "Si2–Cl4": 2.05, "Si2–C5": 1.87, "C5–C7": 1.56, "C7–C9": 1.5, "C9–C11": 1.35, "C5–C13": 1.56, "C11–C13": 1.5}, "bader_charge_e": -1.1, "bader_charges_e": {"Cl1": -0.73, "Si2": 2.8, "Cl3": -0.74, "Cl4": -0.73, "C5": -0.68, "C7": -0.58, "C9": -0.04, "C11": -0.04, "C13": -0.57}, "work_function_eV": {"clean": 5.07, "with_it": 4.97}, "largest_move_of_a_slab_atom_Å": 0.1, "wavenumbers_cm-1": "18 19 29 70 92 97 136 148 175 184 220 277 296 358 437 559 564 568 652 709 757 766 772 889 902 916 965 993 1045 1077 1097 1155 1167 1209 1235 1312 1549 2828 2953 2972 3094 3113", "poses_and_their_eV_above_it_on_the_structures_mesh": [["C to 1 Si (×2)", 0.0], ["C to 1 Si (×2)", 0.04]], "structure_Å": "Cl1 0.00 0.00 3.70; Si2 -1.61 -1.27 3.67; Cl3 -0.94 -3.21 3.77; Cl4 -2.80 -0.88 5.29; C5 -2.49 -1.05 2.03; H6 -1.68 -1.29 1.31; C7 -3.04 0.40 1.82; H8 -2.56 1.17 2.44; C9 -4.51 0.23 2.07; H10 -5.19 1.08 2.17; C11 -4.88 -1.07 2.10; H12 -5.91 -1.42 2.21; C13 -3.72 -1.99 1.84; H14 -3.71 -2.90 2.47; Si(s) -2.76 0.84 -0.06; Si(s) -3.93 -2.45 -0.05"}, "run_times": ["a search for a fragment's poses with the learned potential PET-MAD (110 atoms): 1,402 s on 16 vCPUs (AMD EPYC).", "relaxations with a learned potential, and not DFT (110 atoms): 33 s on one shared H100.", "rev-vdW-DF2 relaxation of a slab, 5 runs (96 to 110 atoms): 43 to 321 s each on 16 vCPUs (AMD EPYC, Intel Xeon).", "rev-vdW-DF2 single point on a slab, with a search for lower electronic states, 3 runs (96 to 110 atoms): 36 to 480 s each on 16 vCPUs (AMD EPYC, Intel Xeon).", "r²SCAN+rVV10 single point on a slab, with a search for lower electronic states, 2 runs (96 to 110 atoms): 139 to 290 s each on 16 vCPUs (AMD EPYC, Intel Xeon).", "optB88-vdW single point on a slab, with a search for lower electronic states, 2 runs (96 to 110 atoms): 39 to 84 s each on 16 vCPUs (AMD EPYC, Intel Xeon).", "RPBE single point on a slab, with a search for lower electronic states, 2 runs (96 to 110 atoms): 25 to 89 s each on 16 vCPUs (AMD EPYC, Intel Xeon).", "rev-vdW-DF2 force constants of an adsorbate by finite differences in the DFT code, 3 runs (110 atoms): 627 to 3,017 s each on 16 vCPUs (AMD EPYC, Intel Xeon)."]}